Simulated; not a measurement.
{"formula": "C10H10AuN2O2S8", "space_group": "P2_1/c", "property": "orbital make-up of the electronic states", "method": {"name": "r²SCAN+rVV10, with Löwdin's projections of the states", "program": "our DFT code", "known_error": "In our tests on 61 crystals, our DFT code and VASP agreed within 0.05 eV on a centre and 1 point on a share nine times in ten, but another choice of orbitals often changes a share by 10 to 60% of itself, and typically moves a centre by 0.1 eV, or by 0.3 for an early metal's d and 0.7 for a metal's p."}, "notes": ["Our DFT code projects the states on free atoms' orbitals, made orthogonal by Löwdin's method, and our own script averages over energy, so counts and shares are approximate.", "A shell's centre is the mean energy of the middle 80% of its filled states, over all its element's atoms, and its marks are the means around their 10% and 90% points. Its count includes its share of the bonds, so a formally empty shell has one too.", "Energies are from the Fermi level, and states are counted down to −12 eV. A shell may have gaps between its marks, so its centre is a mean and needn't be a level. Weight in a distant band can pull a mark far out, and the centre too.", "Densities of states are of both spins, and are converged to about 5%, except beside narrow peaks and in dips. Those at the Fermi level are averaged over about 0.1 eV, so beside a steep edge they take in its tail.", "The rest of the states lies in shells that aren't named, such as most elements' outer s, or in no orbital, as between the atoms. Most metals' empty p shells aren't projected on, so their neighbours' counts and shares take in part of that weight.", "These states are calculated without spin–orbit coupling, which would split Au 5d."], "caution": "Some of these results are doubtful; see the notes after them.", "structure": {"cell": {"a": 14.253, "b": 4.019, "c": 14.482, "beta": 93.65}, "sites": [["N", "4e", 0.2716, 0.1567, 0.1682], ["H", "4e", 0.3039, -0.022, 0.5742], ["H", "4e", 0.3649, 0.0697, 0.9537], ["H", "4e", 0.3751, -0.0166, 0.68], ["H", "4e", 0.4557, 0.0117, 0.1314], ["H", "4e", 0.4655, 0.1609, 0.5517], ["Au", "2a", 0, 0, 0], ["C", "4e", 0.126, 0.5804, 0.6825], ["C", "4e", 0.1849, 0.0823, 0.1252], ["C", "4e", 0.285, 0.0484, 0.2574], ["C", "4e", 0.3415, 0.1372, 0.6251], ["C", "4e", 0.4162, 0.1628, 0.0796], ["O", "4e", 0.3779, 0.5554, 0.5105], ["S", "4e", 0.0114, 0.6816, 0.6533], ["S", "4e", 0.1556, 0.1818, 0.0115], ["S", "4e", 0.1831, 0.6498, 0.79], ["S", "4e", 0.382, 0.0851, 0.3255]], "relaxed_in": "r²SCAN+rVV10", "starting_structure": "a measured one from the Crystallography Open Database"}, "values": {"filled_shells": {"N 2p": {"electrons_per_atom": 3.0, "centre_eV": -7.19, "lower_mark_eV": -11.5, "upper_mark_eV": -2.2}, "H 1s": {"electrons_per_atom": 0.6, "centre_eV": -6.16, "lower_mark_eV": -10.4, "upper_mark_eV": -3.0}, "Au 5d": {"electrons_per_atom": 9.1, "centre_eV": -5.49, "lower_mark_eV": -7.6, "upper_mark_eV": -3.6}, "C 2p": {"electrons_per_atom": 2.5, "centre_eV": -6.17, "lower_mark_eV": -9.9, "upper_mark_eV": -2.7}, "O 2p": {"electrons_per_atom": 4.7, "centre_eV": -4.43, "lower_mark_eV": -8.8, "upper_mark_eV": -1.5}, "S 3p": {"electrons_per_atom": 4.1, "centre_eV": -3.68, "lower_mark_eV": -7.5, "upper_mark_eV": -1.0}}, "states_at_the_fermi_level_per_eV_per_atom": 0.13, "mean_states_per_eV_per_atom_in_ranges_from_the_fermi_level": {"−1.5 to 0 eV": 0.19, "−0.3 to 0 eV": 0.18, "0 to 0.3 eV": 0.1, "0 to 1.5 eV": 0.061}, "shares_at_the_fermi_level_percent": {"S 3p": 64, "C 2p": 28, "N 2p": 3, "Au 5d": 2, "O 2p": 1, "the rest": 2}, "states_at_the_fermi_level_per_eV_per_atom_of_its_element": {"N 2p": 0.059, "H 1s": 0.002, "Au 5d": 0.085, "C 2p": 0.12, "O 2p": 0.012, "S 3p": 0.33}}, "ground_state": {"method": "r²SCAN+rVV10", "program": "our DFT code", "energy_above_hull_meV_per_atom": 221, "magnetic_order": "none"}, "notes_on_the_results": {"notes": ["What a shell has below the lowest energy that is counted, as in the 2s bands of N, O and F, is left out, so its count can be short. That limit may run through a band here, so the marks and centres of N 2p and H 1s may depend on it.", "Within 1.5 eV of the Fermi level the density of states, per eV and atom and averaged over about 0.1 eV, is highest (0.48) at −1.05 eV. It stays above half of that from −1.23 to −0.98 eV. Within 1.5 eV of the Fermi level it is lowest (0.000) at the upper end of that range.", "The remaining notes are on the crystal's structure and ground state.", "The ground state's Fermi level lies about 0.3 eV below a gap of about 0.4 eV, with 2 holes between them for every 66 atoms."]}, "run_times": {"this_property": ["Our DFT code, r²SCAN+rVV10 single point with density of states (66 atoms, 81 k-points, 400-point k-mesh for the density of states): 4.0 min on 16 vCPUs (Intel Xeon)."]}}